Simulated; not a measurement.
{"formula": "BaH2", "space_group": "Pnma", "property": "relaxed structure and ground state", "method": {"name": "r²SCAN", "program": "VASP 6.6.1", "in_general": "The crystal is relaxed with density functional theory in VASP, a plane-wave PAW code, using r²SCAN, a meta-GGA functional, with spin. DFT starts from a learned potential's guess (PET-MAD or PET-OMat) where that lies near the starting structure, and from the starting structure too where the guess goes far. A few collinear magnetic orders are tried wherever a moment survives, and the relaxation keeps the starting symmetry unless such an order lowers it. All this is at 0 K, for perfectly ordered crystals, without zero-point energy, spin–orbit coupling, a Hubbard U or long-range dispersion forces. VASP gives the energies, forces and stresses, and our own optimiser moves the atoms and the cell, with the stress corrected for the finite cutoff."}, "structure": {"cell": {"a": 6.806, "b": 4.148, "c": 7.867}, "sites": [["Ba", "4c", 0.2392, 0.25, 0.1133], ["H", "4c", 0.3543, 0.25, 0.4288], ["H", "4c", 0.4719, 0.25, 0.8195]], "relaxed_in": "r²SCAN", "starting_structure": "a measured one from the Crystallography Open Database", "before_relaxation": {"space_group": "Pnma", "cell": {"a": 6.792, "b": 4.168, "c": 7.858}, "sites": [["Ba", "4c", 0.2397, 0.25, 0.1114], ["H", "4c", 0.354, 0.25, 0.4135], ["H", "4c", 0.457, 0.25, 0.826]]}}, "values": {"volume_Å3_per_atom": 18.51, "density_g_per_cm3": 4.17, "formation_energy_eV_per_atom": -0.638, "cohesive_energy_eV_per_atom": 2.87, "band_gap_eV": 3.3, "least_direct_gap_eV": 3.84, "magnetic_order": "none"}, "measured": ["Measured at an unlisted temperature: a = 6.792 Å, b = 4.168 Å and c = 7.858 Å (Zeitschrift für Kristallographie 209, 458, 1994; COD 8103886). The relaxed volume is 0.2% smaller. In the measured cell, the relaxed fractional coordinates put every atom but H within 0.02 Å of its measured place, and every H within 0.12 Å. A measured place of H is often rough, above all where it was found with X-rays, which hardly see H and put it too near the atom that it is bonded to."], "notes_on_the_results": {"notes": ["Relaxed BaH₂: space group Pnma, 12 atoms in the primitive cell, 18.51 Å³ per atom, 4.17 g/cm³", "Neighbours: Ba has 9 H at 2.60 to 3.00 Å. H1 has 4 Ba (1 at 2.60, 2 at 2.61 and 1 at 2.64 Å). H2 has 5 Ba (1 at 2.80, 2 at 2.91 and 2 at 3.00 Å).", "Formation energy: −0.638 eV per atom, from bcc Ba (space group Im-3m) and H₂ molecules.", "Cohesive energy: 2.87 eV per atom, from free atoms. The elements' own are Ba 2.03, H 2.33.", "Magnetism: no moments survive from a start with parallel spins.", "Band gap (r²SCAN): 3.30 eV, indirect, from a point near k = (0.27, 0, 0) to a point near k = (0.4, 0.33, 0). The least direct gap is 3.84 eV, at a point near k = (0.4, 0.33, 0). Here k is in the reciprocal axes of the conventional cell."]}, "run_times": {"this_calculation": ["VASP, r²SCAN single point, 2 runs (12 atoms): 1.8 min (24 k-points, spin-polarised, light settings) and 2.1 min (90 k-points) on 4 vCPUs (AMD EPYC).", "The learned potential PET-OMat, finite-difference Hessian to precondition DFT's relaxation (12 atoms): 11 s on 4 vCPUs (AMD EPYC).", "VASP, r²SCAN relaxation (12 atoms, 24 k-points, 3 steps): 2.5 min on 4 vCPUs (AMD EPYC).", "VASP, r²SCAN single point with band energies (12 atoms, 54 k-points, bands at 135 k-points): 6.0 min on 4 vCPUs (AMD EPYC).", "Together these used 50 vCPU-minutes."]}}